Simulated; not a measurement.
{"material": "amorphous SiO₂/largely crystalline HfO₂ with an oxide layer of 75% Dy and 25% Gd", "family": "dipole layers between amorphous silica and largely crystalline hafnia", "design": {"dopant": "Gd", "codopant": "Dy", "share": 75}, "added_cations_1e14_per_cm2": {"Dy": 5.44, "Gd": 1.81}, "method": "Learned potentials made this structure. NEP89 quenched the two films, and PET-MAD relaxed them, and then, with every mass set to 25 u, melted the middle of the stack at 5000 K, held it at 3200 K for 4.5 ps, cooled it to 1400 K in 9 ps and then to 100 K, and relaxed it. r²SCAN in VASP at 420 eV (PAW, Γ point, dipole correction) then relaxed it for up to 12 steps, towards 0.12 eV/Å. Atoms tagged 0 stayed where the potentials put them, and those tagged 2 moved as one body. A threshold shift is the vacuum step of a blank, which is the same stack with a layer of HfO₂, less this stack's. The learned potential is poor for open 4f shells, so it melted Y in place of Dy, and only the DFT relaxation tells the two apart. There Dy is trivalent, with its 4f electrons held in the core, so their levels are left out of the gap. The learned potential is poor for open 4f shells, so it melted Y in place of Gd, and only the DFT relaxation tells the two apart. There Gd is trivalent, with its 4f electrons held in the core, so their levels are left out of the gap. Our DFT code has no PAW file of Eu, Gd or Yb with 4f in the core, so VASP calculated these cells. The undoped ones are our DFT code's.", "check_against_measurements": "This method missed its check: for six elements, differences between mean shifts were 0.32 V off, where 0.25 was allowed and predicting no change gives 0.44. That supports a large change's direction, and not its size. The other quantities are unchecked. Measured with Dy alone, in other stacks: about −0.25 V from a 1 nm cap, of which an unknown share reached the interface (Van Elshocht et al., Journal of Vacuum Science and Technology B 27, 209, 2009). Measured with Gd alone, in other stacks: about −0.35 V from a cap of unknown dose, though +0.11 V without the gate's silicon overlayer (Caraveo-Frescas et al., Applied Physics Letters, 2012).", "limits": "There is no silicon channel, gate metal or fixed charge, and the layer was put at the interface by hand. The potentials have no explicit long-range electrostatics. PET-MAD's energies favour large dipoles more than r²SCAN's do, so it probably exaggerates differences between layers. The slab's free faces can set its gap. The melt's height is fixed by an assumed volume for each oxide, which the added thickness mostly repeats.", "note": "This is one small glass. Its step scatters from glass to glass by 0.6 to 1.2 V, depending on the layer, so only the mean of many is a prediction. A state's shares are of its weight inside VASP's PAW spheres, and another division would give other shares.", "caution": "Some of these results are doubtful; see the notes after them.", "zero_of_the_shifts": "The blank only adds HfO₂ to HfO₂, which should shift nothing, yet its vacuum step lies 0.26 ± 0.05 V from that of the stack with no layer, for an unknown cause. So the zero of these shifts is unsure by about that much, and those from the blank were mostly more negative than the measured ones.", "threshold_shift_of_all_cells_V": {"mean": -0.451, "standard_error": 0.075, "cells": 128, "mean_from_the_stack_with_no_layer": -0.186}, "r2SCAN": {"vacuum_step_hafnia_less_silica_eV": -0.094, "slab_gap_eV": 4.161, "highest_filled_state_shares": {"O": 0.94, "Si": 0.0, "Hf": 0.06, "Dy": 0.0, "Gd": 0.0}, "lowest_empty_state_shares": {"O": 0.45, "Si": 0.22, "Hf": 0.11, "Dy": 0.17, "Gd": 0.05}, "threshold_shift_V": -0.96, "largest_force_left_eV_per_angstrom": 0.077, "dopants": {"Dy": {"effective_coordination_number": 4.88, "oxygen_bond_angstrom": 2.239, "share_of_its_oxygens_on_Si": 0.38, "share_of_its_oxygens_on_Hf": 0.58}, "Gd": {"effective_coordination_number": 5.27, "oxygen_bond_angstrom": 2.298, "share_of_its_oxygens_on_Si": 0.0, "share_of_its_oxygens_on_Hf": 0.78}}, "Si_O_Si_bridges": 46, "oxygens_on_one_Si": 5, "O_O_bonds": 0}, "structure_from_the_learned_potentials": {"cell_angstrom": [10.5, 10.5, 29.0], "elements": "O Si O O O Si Si Si Si O O Si O O Si O O Si O O O Si O O O O O Si Si Si O O O O O Si O Si O Si O O O Si Si O O O Si Si O O Si O Si O O O O O O Si O O Si O O O O O O Si Hf O O Hf O Hf O Hf O O Hf O Hf O O O O O Hf Hf Hf O O Hf O O O Hf O Hf O Hf O O O O Hf Hf Hf Hf O Hf O O O Hf O O O O O Hf O Hf O O O O Hf O O O O Hf O O O O O Hf O O Dy O O Dy O O Dy Gd Dy O O O O O O Dy O Dy Gd O", "tags": "00010110100001111010110111100011010001011100000110011110100001100101011122221121112222111111222122112222111122111222211221212211111221112122221111111111111111111111", "positions_angstrom": [[9.705, 2.914, 5.164], [5.353, 4.503, 6.575], [2.316, 9.972, 5.689], [6.073, 3.858, 10.546], [0.91, 6.389, 7.505], [9.215, 6.736, 11.937], [5.201, 0.035, 11.67], [0.956, 6.766, 5.906], [1.689, 7.123, 11.532], [6.154, 0.969, 7.771], [7.594, 1.298, 5.603], [10.492, 2.656, 8.315], [0.578, 3.699, 7.219], [7.667, 8.93, 9.722], [4.842, 2.73, 10.677], [1.497, 7.246, 9.913], [2.117, 10.193, 10.159], [9.18, 1.547, 5.941], [3.668, 0.053, 12.298], [6.654, 5.392, 6.196], [1.056, 3.976, 11.57], [2.199, 10.029, 11.783], [1.204, 1.643, 8.693], [7.319, 2.478, 13.109], [8.081, 4.352, 14.737], [5.405, 1.666, 11.727], [9.047, 4.879, 11.781], [7.882, 5.614, 7.201], [3.874, 9.891, 6.226], [2.011, 6.292, 8.691], [9.045, 8.663, 11.951], [6.406, 6.373, 9.832], [5.508, 2.968, 6.058], [0.3, 6.764, 12.285], [10.183, 0.298, 5.592], [0.75, 9.684, 6.155], [4.953, 0.424, 5.523], [7.707, 7.344, 9.437], [9.308, 1.839, 7.54], [2.427, 4.537, 10.988], [10.03, 10.256, 9.92], [3.609, 3.512, 11.3], [0.666, 5.363, 5.083], [6.073, 1.426, 6.205], [3.725, 6.947, 6.388], [9.153, 5.271, 6.357], [5.13, 4.514, 8.196], [2.281, 4.841, 9.384], [10.021, 3.688, 11.221], [10.303, 4.247, 5.898], [4.221, 5.457, 5.931], [9.909, 3.402, 9.625], [0.921, 0.07, 9.137], [5.219, 10.151, 10.076], [6.312, 4.838, 9.258], [3.804, 10.355, 7.79], [9.678, 2.341, 12.02], [2.442, 7.147, 5.452], [4.506, 8.368, 6.151], [0.769, 9.697, 7.788], [0.193, 8.203, 5.689], [8.744, 9.69, 10.704], [6.049, 9.787, 12.784], [7.91, 7.113, 7.852], [4.909, 0.551, 8.74], [2.302, 8.448, 12.156], [7.689, 4.542, 8.423], [4.414, 1.999, 9.317], [3.37, 6.848, 7.984], [1.063, 0.256, 12.578], [8.931, 6.785, 10.312], [8.407, 1.483, 12.509], [0.942, 6.441, 23.479], [0.934, 2.439, 21.911], [0.942, 4.964, 22.095], [4.44, 1.187, 23.491], [9.48, 3.804, 20.199], [4.509, 2.27, 19.676], [2.692, 5.291, 23.911], [2.838, 4.923, 18.499], [2.957, 3.602, 20.089], [5.783, 2.471, 15.565], [6.19, 3.85, 22.385], [6.192, 0.039, 23.917], [0.939, 1.184, 23.491], [7.938, 10.218, 22.097], [4.033, 0.647, 18.652], [9.902, 1.301, 16.231], [9.812, 8.986, 15.543], [6.689, 7.865, 15.308], [4.625, 4.108, 15.604], [8.082, 2.3, 19.75], [7.941, 6.44, 23.482], [4.437, 7.688, 21.903], [0.94, 10.219, 22.089], [9.573, 4.949, 18.536], [2.689, 2.481, 23.865], [7.936, 2.44, 21.905], [7.765, 8.968, 18.131], [9.275, 10.336, 17.421], [6.193, 7.73, 23.859], [7.94, 1.189, 23.489], [4.441, 10.215, 22.102], [2.69, 3.849, 22.389], [10.044, 6.81, 19.166], [2.494, 8.148, 15.94], [2.729, 9.028, 20.259], [0.68, 9.168, 17.97], [6.19, 9.102, 22.387], [9.69, 9.105, 22.375], [8.046, 7.868, 19.759], [6.224, 4.768, 18.602], [7.953, 3.556, 18.03], [4.441, 6.435, 23.486], [2.684, 7.733, 23.856], [9.683, 2.485, 23.867], [7.936, 7.69, 21.896], [0.919, 8.154, 19.785], [4.705, 5.867, 19.34], [9.692, 5.295, 23.909], [4.44, 4.964, 22.096], [6.195, 3.536, 20.247], [9.691, 7.736, 23.846], [4.285, 7.749, 19.782], [4.437, 2.436, 21.906], [2.689, 9.101, 22.381], [7.979, 0.505, 11.28], [7.659, 5.998, 19.223], [9.64, 9.013, 20.324], [7.453, 0.434, 16.662], [7.628, 6.087, 15.542], [9.692, 0.041, 23.907], [6.191, 5.289, 23.909], [0.936, 4.672, 17.956], [3.436, 5.513, 16.605], [5.984, 10.206, 17.86], [2.686, 0.038, 23.91], [2.342, 0.593, 15.501], [7.94, 4.968, 22.094], [0.943, 7.69, 21.892], [6.187, 2.481, 23.86], [9.689, 3.852, 22.39], [6.142, 8.66, 20.215], [4.561, 3.526, 18.0], [4.223, 1.125, 14.56], [6.394, 1.195, 19.26], [3.416, 3.099, 14.558], [0.438, 0.24, 14.613], [4.848, 10.174, 16.152], [8.148, 6.724, 13.22], [7.797, 9.018, 13.894], [4.552, 7.396, 15.962], [6.992, 4.582, 12.875], [5.512, 5.382, 14.287], [2.754, 5.921, 11.758], [2.352, 6.826, 19.072], [9.256, 0.962, 19.023], [6.154, 5.583, 16.769], [8.768, 0.591, 13.822], [7.943, 2.274, 15.507], [4.681, 8.444, 17.948], [0.555, 7.444, 16.525], [2.825, 9.976, 17.219], [9.239, 6.082, 16.673]]}, "structure_after_r2SCAN": {"cell_angstrom": [10.5, 10.5, 29.0], "elements": "O Si O O O Si Si Si Si O O Si O O Si O O Si O O O Si O O O O O Si Si Si O O O O O Si O Si O Si O O O Si Si O O O Si Si O O Si O Si O O O O O O Si O O Si O O O O O O Si Hf O O Hf O Hf O Hf O O Hf O Hf O O O O O Hf Hf Hf O O Hf O O O Hf O Hf O Hf O O O O Hf Hf Hf Hf O Hf O O O Hf O O O O O Hf O Hf O O O O Hf O O O O Hf O O O O O Hf O O Dy O O Dy O O Dy Gd Dy O O O O O O Dy O Dy Gd O", "tags": "00010110100001111010110111100011010001011100000110011110100001100101011122221121112222111111222122112222111122111222211221212211111221112122221111111111111111111111", "positions_angstrom": [[9.705, 2.914, 5.164], [5.353, 4.503, 6.575], [2.316, 9.972, 5.689], [6.083, 3.838, 10.527], [0.91, 6.389, 7.505], [9.223, 6.758, 11.928], [5.235, 0.017, 11.657], [0.956, 6.766, 5.906], [1.695, 7.137, 11.523], [6.154, 0.969, 7.771], [7.594, 1.298, 5.603], [10.492, 2.656, 8.315], [0.578, 3.699, 7.219], [7.671, 8.936, 9.708], [4.847, 2.722, 10.667], [1.501, 7.253, 9.904], [2.145, 10.193, 10.133], [9.18, 1.547, 5.941], [3.699, 0.033, 12.272], [6.654, 5.392, 6.196], [1.074, 3.965, 11.562], [2.219, 10.051, 11.762], [1.204, 1.643, 8.693], [7.3, 2.446, 13.089], [8.136, 4.338, 14.653], [5.412, 1.65, 11.7], [9.072, 4.904, 11.758], [7.882, 5.614, 7.201], [3.874, 9.891, 6.226], [2.011, 6.292, 8.691], [9.053, 8.663, 11.936], [6.41, 6.372, 9.831], [5.508, 2.968, 6.058], [0.31, 6.78, 12.269], [10.183, 0.298, 5.592], [0.75, 9.684, 6.155], [4.953, 0.424, 5.523], [7.709, 7.35, 9.436], [9.308, 1.839, 7.54], [2.441, 4.542, 10.993], [10.04, 10.253, 9.915], [3.632, 3.528, 11.287], [0.666, 5.363, 5.083], [6.073, 1.426, 6.205], [3.725, 6.947, 6.388], [9.153, 5.271, 6.357], [5.13, 4.514, 8.196], [2.287, 4.847, 9.386], [10.034, 3.704, 11.209], [10.303, 4.247, 5.898], [4.221, 5.457, 5.931], [9.923, 3.434, 9.606], [0.929, 0.069, 9.139], [5.234, 10.14, 10.058], [6.314, 4.835, 9.261], [3.804, 10.355, 7.79], [9.66, 2.357, 11.978], [2.442, 7.147, 5.452], [4.506, 8.368, 6.151], [0.769, 9.697, 7.788], [0.193, 8.203, 5.689], [8.747, 9.695, 10.695], [6.101, 9.778, 12.761], [7.91, 7.113, 7.852], [4.909, 0.551, 8.74], [2.296, 8.47, 12.135], [7.689, 4.542, 8.423], [4.401, 1.994, 9.309], [3.37, 6.848, 7.984], [1.082, 0.308, 12.526], [8.938, 6.794, 10.299], [8.414, 1.481, 12.494], [0.997, 6.42, 23.359], [0.988, 2.417, 21.791], [0.997, 4.943, 21.975], [4.495, 1.166, 23.371], [9.529, 3.808, 20.083], [4.593, 2.284, 19.58], [2.746, 5.269, 23.791], [2.904, 4.931, 18.414], [3.03, 3.604, 19.98], [5.832, 2.463, 15.56], [6.244, 3.829, 22.265], [6.247, 0.017, 23.798], [0.993, 1.162, 23.371], [7.993, 10.196, 21.977], [4.132, 0.668, 18.564], [9.962, 1.264, 16.18], [9.823, 8.956, 15.497], [6.74, 7.859, 15.279], [4.691, 4.106, 15.561], [8.143, 2.305, 19.647], [7.995, 6.418, 23.362], [4.491, 7.666, 21.784], [0.995, 10.198, 21.97], [9.626, 4.946, 18.421], [2.744, 2.459, 23.746], [7.99, 2.419, 21.786], [7.803, 8.977, 18.062], [9.311, 10.307, 17.36], [6.247, 7.708, 23.739], [7.994, 1.167, 23.37], [4.496, 10.194, 21.982], [2.745, 3.827, 22.27], [10.124, 6.844, 18.942], [2.475, 8.146, 15.91], [2.774, 9.027, 20.141], [0.689, 9.19, 17.906], [6.244, 9.08, 22.267], [9.744, 9.083, 22.256], [8.085, 7.859, 19.664], [6.292, 4.776, 18.515], [8.02, 3.542, 17.914], [4.495, 6.413, 23.366], [2.738, 7.711, 23.736], [9.737, 2.463, 23.747], [7.99, 7.668, 21.776], [0.969, 8.143, 19.7], [4.781, 5.885, 19.22], [9.746, 5.274, 23.789], [4.494, 4.942, 21.976], [6.262, 3.536, 20.138], [9.745, 7.714, 23.726], [4.334, 7.747, 19.688], [4.491, 2.415, 21.786], [2.743, 9.08, 22.262], [7.984, 0.514, 11.252], [7.742, 5.988, 19.12], [9.686, 8.968, 20.222], [7.503, 0.368, 16.52], [7.667, 6.074, 15.449], [9.746, 0.019, 23.787], [6.245, 5.267, 23.79], [0.999, 4.716, 17.863], [3.492, 5.496, 16.531], [6.031, 10.215, 17.751], [2.74, 0.017, 23.79], [2.401, 0.617, 15.425], [7.994, 4.946, 21.974], [0.997, 7.668, 21.773], [6.242, 2.46, 23.74], [9.743, 3.831, 22.27], [6.197, 8.644, 20.124], [4.635, 3.542, 17.915], [4.287, 1.134, 14.509], [6.471, 1.224, 19.112], [3.514, 3.117, 14.464], [0.494, 0.183, 14.592], [4.88, 10.154, 16.065], [8.166, 6.734, 13.209], [7.851, 9.044, 13.938], [4.576, 7.417, 15.879], [7.022, 4.556, 12.84], [5.581, 5.372, 14.225], [2.761, 5.934, 11.758], [2.417, 6.822, 19.001], [9.298, 0.954, 18.938], [6.218, 5.548, 16.68], [8.831, 0.596, 13.785], [7.995, 2.287, 15.505], [4.745, 8.466, 17.88], [0.564, 7.399, 16.547], [2.832, 10.0, 17.201], [9.267, 6.021, 16.566]]}, "notes_on_the_results": {"known_limit": "Where our DFT code holds a lanthanide's 4f shell in the core, it uses pslibrary's PAW files with an added f projector. That projector was set by agreement with VASP, so a repeat in VASP isn't wholly independent. "}, "run_times": ["melt and quench of 2 cells with the learned potential PET-MAD, 64 runs (164 atoms): 3,601 to 6,739 s each on 4 vCPUs (AMD EPYC).", "r²SCAN relaxation in VASP, 128 runs (164 atoms): 1,107 to 6,938 s each on 16 vCPUs (AMD EPYC, Intel Xeon).", "HSE06 single point in VASP, 4 runs (164 atoms): 1,391 to 2,169 s each on 16 vCPUs (AMD EPYC, Intel Xeon)."]}